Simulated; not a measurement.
{"material": "amorphous SiO₂/largely crystalline HfO₂ with an oxide layer of 75% Ge and 25% Th", "family": "dipole layers between amorphous silica and largely crystalline hafnia", "design": {"dopant": "Ge", "codopant": "Th", "share": 25}, "added_cations_1e14_per_cm2": {"Ge": 5.44, "Th": 1.81}, "method": "Learned potentials made this structure. NEP89 quenched the two films, and PET-MAD relaxed them, and then, with every mass set to 25 u, melted the middle of the stack at 5000 K, held it at 3200 K for 4.5 ps, cooled it to 1400 K in 9 ps and then to 100 K, and relaxed it. r²SCAN at 500 eV (PAW, Γ point, dipole correction) then relaxed it for up to 12 steps, towards 0.12 eV/Å. Atoms tagged 0 stayed where the potentials put them, and those tagged 2 moved as one body. The undoped stacks' and crystalline oxides' values were calculated beforehand in the DFT code, with the same PAW files. A threshold shift is the vacuum step of a blank, which is the same stack with a layer of HfO₂, less this stack's.", "check_against_measurements": "This method missed its check: for six elements, differences between mean shifts were 0.32 V off, where 0.25 was allowed and predicting no change gives 0.44. That supports a large change's direction, and not its size. The other quantities are unchecked. No measured shift was compared for Ge. No measured shift was compared for Th.", "limits": "There is no silicon channel, gate metal or fixed charge, and the layer was put at the interface by hand. The potentials have no explicit long-range electrostatics. PET-MAD's energies favour large dipoles more than r²SCAN's do, so it probably exaggerates differences between layers. The slab's free faces can set its gap. The melt's height is fixed by an assumed volume for each oxide, which the added thickness mostly repeats.", "note": "This is one small glass. Its step scatters from glass to glass by 0.6 to 1.2 V, depending on the layer, so only the mean of many is a prediction. A state's shares are as the DFT code divides it among the atoms, and another division would give other shares.", "zero_of_the_shifts": "The blank only adds HfO₂ to HfO₂, which should shift nothing, yet its vacuum step lies 0.26 ± 0.05 V from that of the stack with no layer, for an unknown cause. So the zero of these shifts is unsure by about that much, and those from the blank were mostly more negative than the measured ones. This layer's mean shift is negative from the blank and positive from the stack with no layer, so the calculation doesn't show which way it moves a threshold.", "threshold_shift_of_all_cells_V": {"mean": -0.106, "standard_error": 0.07, "cells": 124, "mean_from_the_stack_with_no_layer": 0.166}, "left_out_of_the_mean_because": "the gap was under 0.2 eV", "r2SCAN": {"vacuum_step_hafnia_less_silica_eV": -1.27, "slab_gap_eV": 0.009, "highest_filled_state_shares": {"Si": 0.0, "O": 0.96, "Hf": 0.03, "Th": 0.0, "Ge": 0.0}, "lowest_empty_state_shares": {"Si": 0.0, "O": 0.96, "Hf": 0.02, "Th": 0.0, "Ge": 0.01}, "threshold_shift_V": 0.308, "largest_force_left_eV_per_angstrom": 0.087, "dopants": {"Ge": {"effective_coordination_number": 3.61, "oxygen_bond_angstrom": 1.778, "share_of_its_oxygens_on_Si": 0.39, "share_of_its_oxygens_on_Hf": 0.33}, "Th": {"effective_coordination_number": 5.46, "oxygen_bond_angstrom": 2.309, "share_of_its_oxygens_on_Si": 0.4, "share_of_its_oxygens_on_Hf": 0.5}}, "Si_O_Si_bridges": 40, "oxygens_on_one_Si": 16, "O_O_bonds": 0}, "structure_from_the_learned_potentials": {"cell_angstrom": [10.5, 10.5, 29.0], "elements": "Si O Si O O Si Si O Si O O O O Si O Si O O O O Si O Si O O Si Si Si O O O O Si O O Si O O O Si O O O Si O Si O O O O O O O Si Si O O O O O O O Si Si Si O Si O O Si O O Hf Hf Hf Hf Hf O O O Hf Hf O Hf Hf O O O O O O Hf O O O O O O Hf Hf O Hf O O O O O O Hf O O O Hf O Hf O Hf Hf O O O O O Hf O Hf O O O O O Hf Hf O Hf Hf O O O O O O O O O Th Th O O O Ge Ge Ge O O O O Ge O Ge Ge O O O O O O O", "tags": "111100101001000000000101111000010101001010100010101100110001111111110011222122222111221121121212111112121112121222121121221212121221122121112122111111111111111111111111", "positions_angstrom": [[7.865, 5.144, 8.626], [6.493, 0.181, 12.612], [1.038, 1.789, 11.073], [9.162, 9.58, 12.333], [0.617, 8.298, 5.554], [5.634, 7.336, 8.234], [6.643, 4.128, 11.225], [6.863, 6.361, 8.684], [9.974, 10.402, 18.477], [8.092, 10.269, 7.63], [0.619, 5.64, 5.689], [5.013, 8.078, 9.492], [3.835, 1.949, 5.063], [0.667, 4.243, 6.519], [4.625, 6.351, 7.408], [8.202, 0.136, 6.035], [4.425, 3.103, 7.305], [7.179, 9.641, 5.223], [0.771, 4.534, 8.118], [8.822, 2.155, 8.264], [4.677, 1.736, 8.143], [7.587, 4.233, 9.921], [8.435, 2.931, 6.897], [2.304, 2.84, 11.243], [7.406, 2.936, 12.036], [0.23, 9.547, 11.737], [3.937, 2.592, 10.984], [1.352, 7.004, 6.149], [7.817, 1.752, 5.912], [5.42, 7.312, 5.062], [9.778, 3.491, 6.197], [0.125, 9.334, 10.143], [3.579, 0.453, 5.706], [8.752, 1.513, 13.668], [2.006, 3.444, 6.087], [3.78, 8.636, 10.368], [9.753, 10.49, 5.555], [1.272, 7.04, 7.783], [2.668, 9.42, 9.458], [5.799, 8.831, 5.628], [4.447, 9.764, 11.322], [2.869, 7.014, 5.601], [3.846, 5.193, 13.333], [7.788, 0.97, 8.678], [6.238, 1.427, 8.467], [0.658, 9.84, 6.051], [10.086, 2.425, 11.44], [2.009, 0.063, 5.496], [9.296, 5.908, 8.57], [0.725, 9.852, 7.66], [7.979, 0.485, 10.201], [10.302, 8.721, 14.921], [3.978, 0.544, 7.284], [3.627, 3.347, 5.909], [6.868, 6.485, 13.277], [1.132, 1.152, 9.573], [5.976, 8.555, 7.221], [4.214, 4.76, 5.31], [7.401, 4.099, 7.42], [8.415, 7.074, 13.279], [5.757, 7.663, 13.132], [3.946, 1.832, 9.567], [8.922, 2.71, 12.562], [0.439, 5.967, 8.806], [4.808, 0.179, 12.592], [5.062, 3.781, 10.911], [1.217, 10.065, 9.162], [9.65, 4.03, 18.984], [4.566, 9.791, 5.145], [4.319, 6.324, 5.805], [1.088, 0.432, 12.046], [0.831, 6.058, 10.342], [6.867, 4.396, 22.406], [9.455, 2.643, 23.505], [4.204, 9.646, 23.498], [0.405, 2.614, 19.788], [9.457, 9.643, 23.502], [8.308, 0.897, 23.93], [5.458, 6.144, 21.922], [2.736, 6.145, 22.117], [1.621, 4.396, 22.409], [0.116, 5.948, 19.82], [1.328, 4.402, 20.313], [5.576, 2.645, 19.615], [9.454, 6.142, 23.504], [5.498, 4.399, 23.881], [9.696, 1.046, 19.578], [1.7, 3.985, 13.908], [0.248, 7.898, 23.871], [8.682, 6.404, 19.391], [9.118, 9.072, 18.575], [1.621, 7.896, 22.401], [3.154, 0.118, 16.59], [8.306, 4.396, 23.933], [6.409, 6.082, 17.972], [0.247, 4.392, 23.879], [1.019, 1.094, 15.022], [1.927, 1.29, 20.262], [4.64, 5.078, 17.794], [2.272, 7.953, 18.506], [1.306, 2.165, 17.851], [6.87, 7.891, 22.403], [2.828, 7.541, 14.024], [2.734, 2.648, 22.121], [3.828, 2.566, 15.274], [4.75, 1.017, 18.461], [6.299, 9.436, 17.871], [0.209, 2.638, 21.923], [5.516, 9.752, 19.765], [7.988, 6.142, 22.111], [6.662, 8.168, 20.15], [5.455, 2.654, 21.922], [6.871, 0.896, 22.403], [2.734, 9.647, 22.11], [0.004, 7.151, 16.286], [5.497, 0.898, 23.87], [5.133, 10.364, 16.439], [4.638, 6.94, 14.691], [8.308, 7.889, 23.93], [6.392, 5.807, 14.653], [7.983, 2.648, 22.116], [3.057, 7.9, 23.928], [6.531, 0.904, 20.297], [4.204, 2.648, 23.507], [4.005, 3.71, 19.095], [1.618, 0.896, 22.403], [3.851, 5.305, 15.927], [3.057, 0.894, 23.929], [6.356, 3.444, 17.913], [0.206, 9.647, 21.917], [5.498, 7.896, 23.874], [7.594, 7.838, 18.296], [2.697, 0.702, 18.521], [3.057, 4.399, 23.938], [4.206, 6.146, 23.507], [7.776, 4.679, 18.661], [5.457, 9.642, 21.914], [0.92, 8.4, 12.57], [4.78, 8.493, 15.899], [6.878, 4.159, 20.289], [0.213, 6.141, 21.924], [1.06, 9.92, 18.435], [0.248, 0.891, 23.877], [7.98, 9.643, 22.121], [0.255, 5.944, 14.747], [2.097, 9.647, 14.74], [1.888, 6.254, 12.4], [3.674, 6.606, 18.466], [9.642, 0.644, 17.021], [6.79, 5.516, 11.986], [7.35, 0.61, 14.172], [0.111, 4.221, 14.588], [7.418, 9.53, 11.108], [9.427, 4.045, 13.321], [6.313, 1.135, 15.405], [0.782, 6.403, 17.987], [1.743, 8.242, 16.528], [0.304, 1.795, 16.409], [3.188, 7.389, 11.136], [3.44, 4.038, 14.616], [8.934, 8.598, 13.892], [7.717, 9.497, 14.731], [4.19, 10.264, 13.986], [10.106, 3.382, 16.02], [4.396, 1.691, 12.223], [1.335, 7.581, 20.223], [3.552, 9.397, 19.257], [8.616, 7.126, 16.676]]}, "structure_after_r2SCAN": {"cell_angstrom": [10.5, 10.5, 29.0], "elements": "Si O Si O O Si Si O Si O O O O Si O Si O O O O Si O Si O O Si Si Si O O O O Si O O Si O O O Si O O O Si O Si O O O O O O O Si Si O O O O O O O Si Si Si O Si O O Si O O Hf Hf Hf Hf Hf O O O Hf Hf O Hf Hf O O O O O O Hf O O O O O O Hf Hf O Hf O O O O O O Hf O O O Hf O Hf O Hf Hf O O O O O Hf O Hf O O O O O Hf Hf O Hf Hf O O O O O O O O O Th Th O O O Ge Ge Ge O O O O Ge O Ge Ge O O O O O O O", "tags": "111100101001000000000101111000010101001010100010101100110001111111110011222122222111221121121212111112121112121222121121221212121221122121112122111111111111111111111111", "positions_angstrom": [[7.857, 5.136, 8.631], [6.448, 0.169, 12.67], [1.034, 1.739, 11.102], [9.153, 9.547, 12.349], [0.617, 8.298, 5.554], [5.634, 7.336, 8.234], [6.635, 4.079, 11.242], [6.863, 6.361, 8.684], [9.888, 10.379, 18.604], [8.092, 10.269, 7.63], [0.619, 5.64, 5.689], [5.009, 8.076, 9.499], [3.835, 1.949, 5.063], [0.667, 4.243, 6.519], [4.625, 6.351, 7.408], [8.202, 0.136, 6.035], [4.425, 3.103, 7.305], [7.179, 9.641, 5.223], [0.771, 4.534, 8.118], [8.822, 2.155, 8.264], [4.677, 1.736, 8.143], [7.562, 4.24, 9.937], [8.435, 2.931, 6.897], [2.289, 2.8, 11.271], [7.417, 2.893, 12.042], [0.216, 9.501, 11.747], [3.921, 2.54, 11.006], [1.352, 7.004, 6.149], [7.817, 1.752, 5.912], [5.42, 7.312, 5.062], [9.778, 3.491, 6.197], [0.113, 9.296, 10.153], [3.579, 0.453, 5.706], [8.725, 1.473, 13.717], [2.006, 3.444, 6.087], [3.771, 8.604, 10.386], [9.753, 10.49, 5.555], [1.272, 7.04, 7.783], [2.653, 9.379, 9.484], [5.799, 8.831, 5.628], [4.405, 9.703, 11.396], [2.869, 7.014, 5.601], [3.802, 5.136, 13.385], [7.788, 0.97, 8.678], [6.238, 1.427, 8.467], [0.658, 9.84, 6.051], [10.085, 2.368, 11.488], [2.009, 0.063, 5.496], [9.29, 5.898, 8.579], [0.725, 9.852, 7.66], [7.982, 0.48, 10.204], [10.251, 8.637, 14.947], [3.978, 0.544, 7.284], [3.627, 3.347, 5.909], [6.848, 6.423, 13.326], [1.124, 1.112, 9.602], [5.976, 8.555, 7.221], [4.214, 4.76, 5.31], [7.401, 4.099, 7.42], [8.385, 7.026, 13.309], [5.729, 7.598, 13.202], [3.952, 1.8, 9.58], [8.916, 2.657, 12.601], [0.433, 5.968, 8.793], [4.772, 0.135, 12.652], [5.056, 3.72, 10.955], [1.207, 10.032, 9.169], [9.563, 4.016, 19.083], [4.566, 9.791, 5.145], [4.319, 6.324, 5.805], [1.086, 0.373, 12.069], [0.824, 6.058, 10.337], [6.744, 4.397, 22.508], [9.332, 2.644, 23.607], [4.081, 9.646, 23.6], [0.332, 2.617, 19.865], [9.334, 9.644, 23.604], [8.185, 0.898, 24.032], [5.335, 6.145, 22.024], [2.614, 6.146, 22.219], [1.498, 4.397, 22.511], [0.018, 5.941, 19.912], [1.231, 4.396, 20.434], [5.488, 2.632, 19.7], [9.331, 6.143, 23.606], [5.375, 4.4, 23.983], [9.629, 1.032, 19.705], [1.663, 3.857, 14.066], [0.125, 7.899, 23.973], [8.58, 6.378, 19.537], [9.027, 9.056, 18.742], [1.498, 7.898, 22.503], [3.112, 0.065, 16.686], [8.184, 4.397, 24.035], [6.311, 6.076, 18.104], [0.124, 4.392, 23.981], [0.962, 1.029, 15.151], [1.845, 1.278, 20.364], [4.555, 5.08, 17.915], [2.164, 7.951, 18.611], [1.218, 2.142, 17.934], [6.747, 7.892, 22.505], [2.784, 7.481, 14.072], [2.611, 2.649, 22.223], [3.882, 2.542, 15.312], [4.673, 1.002, 18.567], [6.203, 9.386, 17.974], [0.086, 2.639, 22.025], [5.421, 9.747, 19.854], [7.865, 6.143, 22.213], [6.556, 8.158, 20.289], [5.332, 2.655, 22.024], [6.748, 0.897, 22.505], [2.611, 9.648, 22.212], [-0.087, 7.12, 16.37], [5.374, 0.898, 23.972], [5.084, 10.298, 16.508], [4.581, 6.887, 14.734], [8.185, 7.89, 24.032], [6.379, 5.762, 14.721], [7.86, 2.649, 22.218], [2.934, 7.901, 24.03], [6.43, 0.894, 20.418], [4.082, 2.648, 23.609], [3.92, 3.707, 19.197], [1.495, 0.897, 22.505], [3.812, 5.235, 16.004], [2.934, 0.895, 24.031], [6.281, 3.417, 18.023], [0.083, 9.648, 22.019], [5.375, 7.897, 23.976], [7.511, 7.812, 18.444], [2.627, 0.689, 18.608], [2.934, 4.4, 24.04], [4.083, 6.148, 23.609], [7.686, 4.666, 18.765], [5.334, 9.643, 22.016], [0.88, 8.335, 12.581], [4.721, 8.429, 15.949], [6.778, 4.155, 20.403], [0.09, 6.142, 22.026], [0.977, 9.911, 18.533], [0.125, 0.892, 23.979], [7.857, 9.644, 22.223], [0.208, 5.854, 14.896], [2.063, 9.567, 14.839], [1.861, 6.234, 12.383], [3.566, 6.601, 18.538], [9.526, 0.607, 17.15], [6.749, 5.443, 12.058], [7.311, 0.581, 14.224], [0.053, 4.145, 14.686], [7.402, 9.53, 11.088], [9.436, 3.995, 13.36], [6.3, 1.071, 15.502], [0.676, 6.405, 18.096], [1.652, 8.214, 16.62], [0.195, 1.732, 16.505], [3.202, 7.343, 11.163], [3.374, 4.024, 14.678], [8.899, 8.568, 13.89], [7.688, 9.456, 14.742], [4.17, 10.237, 14.067], [9.989, 3.304, 16.094], [4.329, 1.633, 12.261], [1.235, 7.578, 20.34], [3.46, 9.385, 19.356], [8.539, 7.077, 16.831]]}, "run_times": ["melt and quench of 2 cells with the learned potential PET-MAD, 64 runs (168 atoms): 2,076 to 5,942 s each on 4 vCPUs (AMD EPYC, Intel Xeon).", "r²SCAN relaxation, 127 runs (168 atoms): 163 to 1,431 s each on 16 vCPUs (AMD EPYC, Intel Xeon).", "HSE06 single point, 4 runs (168 atoms): 518 to 877 s each on 16 vCPUs (AMD EPYC, Intel Xeon)."]}